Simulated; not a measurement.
{"material": "amorphous SiO₂/largely crystalline HfO₂ with an oxide layer of 75% Al and 25% Eu", "family": "dipole layers between amorphous silica and largely crystalline hafnia", "design": {"dopant": "Eu", "codopant": "Al", "share": 75}, "added_cations_1e14_per_cm2": {"Al": 5.44, "Eu": 1.81}, "method": "Learned potentials made this structure. NEP89 quenched the two films, and PET-MAD relaxed them, and then, with every mass set to 25 u, melted the middle of the stack at 5000 K, held it at 3200 K for 4.5 ps, cooled it to 1400 K in 9 ps and then to 100 K, and relaxed it. r²SCAN in VASP at 420 eV (PAW, Γ point, dipole correction) then relaxed it for up to 12 steps, towards 0.12 eV/Å. Atoms tagged 0 stayed where the potentials put them, and those tagged 2 moved as one body. A threshold shift is the vacuum step of a blank, which is the same stack with a layer of HfO₂, less this stack's. The learned potential is poor for open 4f shells, so it melted Y in place of Eu, and only the DFT relaxation tells the two apart. There Eu is trivalent, with its 4f electrons held in the core, so their levels are left out of the gap. Our DFT code has no PAW file of Eu, Gd or Yb with 4f in the core, so VASP calculated these cells. The undoped ones are our DFT code's.", "check_against_measurements": "This method missed its check: for six elements, differences between mean shifts were 0.32 V off, where 0.25 was allowed and predicting no change gives 0.44. That supports a large change's direction, and not its size. The other quantities are unchecked. Measured with Al alone, in other stacks: +40 mV for each 10¹⁴/cm² (Suarez-Segovia et al., IEEE Electron Device Letters), and +0.12 V for 0.56 nm of its oxide (Zheng et al., IEEE Transactions on Electron Devices, 2022). No measured shift was compared for Eu.", "limits": "There is no silicon channel, gate metal or fixed charge, and the layer was put at the interface by hand. The potentials have no explicit long-range electrostatics. PET-MAD's energies favour large dipoles more than r²SCAN's do, so it probably exaggerates differences between layers. The slab's free faces can set its gap. The melt's height is fixed by an assumed volume for each oxide, which the added thickness mostly repeats.", "note": "This is one small glass. Its step scatters from glass to glass by 0.6 to 1.2 V, depending on the layer, so only the mean of many is a prediction. A state's shares are of its weight inside VASP's PAW spheres, and another division would give other shares.", "zero_of_the_shifts": "The blank only adds HfO₂ to HfO₂, which should shift nothing, yet its vacuum step lies 0.26 ± 0.05 V from that of the stack with no layer, for an unknown cause. So the zero of these shifts is unsure by about that much, and those from the blank were mostly more negative than the measured ones.", "threshold_shift_of_all_cells_V": {"mean": 0.061, "standard_error": 0.088, "cells": 125, "mean_from_the_stack_with_no_layer": 0.329}, "r2SCAN": {"vacuum_step_hafnia_less_silica_eV": -1.956, "slab_gap_eV": 3.74, "highest_filled_state_shares": {"O": 0.99, "Si": 0.01, "Hf": 0.0, "Al": 0.0, "Eu": 0.0}, "lowest_empty_state_shares": {"O": 0.14, "Si": 0.0, "Hf": 0.86, "Al": 0.0, "Eu": 0.0}, "threshold_shift_V": 0.431, "largest_force_left_eV_per_angstrom": 0.112, "dopants": {"Al": {"effective_coordination_number": 4.33, "oxygen_bond_angstrom": 1.802, "share_of_its_oxygens_on_Si": 0.48, "share_of_its_oxygens_on_Hf": 0.65}, "Eu": {"effective_coordination_number": 5.26, "oxygen_bond_angstrom": 2.312, "share_of_its_oxygens_on_Si": 0.6, "share_of_its_oxygens_on_Hf": 0.6}}, "Si_O_Si_bridges": 40, "oxygens_on_one_Si": 16, "O_O_bonds": 0}, "structure_from_the_learned_potentials": {"cell_angstrom": [10.5, 10.5, 29.0], "elements": "O Si Si O O O Si O O O O Si O Si Si O Si Si O O O Si Si O O O O O O O O O Si O O O Si Si O O O Si O O O O Si O Si O Si O O O O Si O O Si Si O O Si Si O O Si O Si O O O Hf O O Hf O O Hf O O O Hf Hf Hf O O Hf O O Hf O O Hf O O O Hf O O O O O O Hf Hf O O O O O O O O O O O Hf Hf O O O O O O Hf Hf O O Hf O O Hf Hf Hf O O O O Hf O Hf Hf Hf Al Eu O O O O Al O Al O O O O Al O Al Al O O Eu", "tags": "11011110011110101111101110110111100101000000001100000110011111001001000012212211222112212211122211111112211121121222122111212212221122222111122111111111111111111111", "positions_angstrom": [[1.63, 2.584, 9.687], [1.84, 8.225, 9.63], [0.545, 3.571, 9.026], [0.16, 4.048, 19.55], [0.074, 4.496, 10.225], [0.803, 2.682, 12.224], [5.578, 6.542, 13.11], [4.433, 6.752, 5.439], [5.133, 9.379, 5.935], [8.813, 9.878, 11.012], [4.843, 5.5, 9.668], [9.616, 5.496, 11.024], [0.048, 8.484, 13.597], [8.955, 9.348, 7.076], [3.63, 2.268, 14.482], [5.259, 4.156, 5.495], [10.178, 7.936, 12.085], [10.023, 8.617, 15.171], [3.088, 9.172, 9.998], [2.144, 1.714, 14.205], [8.668, 4.623, 11.967], [8.358, 6.497, 8.329], [3.406, 10.379, 11.002], [6.222, 5.388, 12.223], [3.718, 2.612, 16.087], [4.256, 7.725, 7.876], [8.923, 6.416, 9.857], [0.181, 6.295, 12.036], [6.817, 6.023, 8.253], [6.897, 2.833, 12.727], [8.585, 7.744, 12.121], [6.858, 10.389, 13.217], [5.956, 0.189, 9.651], [9.848, 2.943, 8.052], [9.446, 10.3, 8.29], [3.722, 9.792, 12.469], [4.066, 5.213, 5.873], [0.95, 1.748, 10.904], [5.896, 3.523, 7.905], [5.955, 1.586, 5.98], [10.474, 4.151, 5.762], [6.244, 3.152, 6.359], [1.408, 8.662, 8.113], [2.59, 8.597, 5.872], [10.284, 9.016, 6.15], [8.441, 7.936, 7.649], [7.132, 4.124, 11.81], [9.988, 1.454, 10.31], [6.064, 0.06, 6.593], [7.864, 3.404, 6.173], [1.165, 8.214, 6.58], [2.559, 4.74, 5.425], [1.379, 4.453, 7.929], [7.386, 1.023, 9.576], [1.976, 0.592, 11.246], [1.242, 4.994, 6.377], [0.971, 6.608, 6.408], [2.506, 6.702, 9.531], [0.777, 2.583, 13.851], [8.89, 0.371, 9.769], [6.272, 9.32, 10.437], [6.903, 4.0, 10.193], [9.262, 3.897, 6.837], [3.867, 6.323, 8.666], [4.626, 0.808, 10.452], [5.434, 0.229, 8.093], [4.122, 8.143, 6.278], [0.684, 8.374, 10.806], [6.134, 4.733, 8.967], [9.126, 5.378, 7.479], [7.634, 10.082, 6.436], [3.843, 5.244, 7.472], [6.974, 2.809, 17.307], [5.553, 7.645, 21.758], [5.552, 10.368, 21.564], [0.474, 5.356, 15.845], [9.052, 7.644, 21.756], [7.304, 5.159, 23.519], [2.007, 5.2, 19.469], [2.528, 3.39, 18.821], [9.055, 10.368, 21.565], [0.302, 2.718, 23.569], [9.052, 3.866, 23.146], [9.013, 5.375, 19.411], [5.783, 10.304, 19.366], [3.802, 5.159, 23.519], [9.051, 2.394, 21.756], [5.003, 9.561, 13.818], [3.802, 7.967, 23.571], [7.302, 2.717, 23.575], [9.061, 0.064, 19.305], [1.449, 6.082, 17.697], [0.94, 4.175, 14.203], [9.054, 9.115, 23.148], [0.303, 7.967, 23.571], [0.303, 10.41, 23.522], [0.045, 9.186, 19.143], [3.883, 2.122, 18.033], [6.873, 6.654, 17.207], [10.087, 10.111, 15.722], [7.257, 6.322, 19.906], [2.208, 8.536, 18.207], [9.303, 1.398, 17.657], [0.302, 5.16, 23.519], [2.053, 3.865, 23.146], [0.549, 2.544, 18.309], [6.691, 4.134, 15.89], [3.825, 3.739, 13.813], [7.302, 10.408, 23.522], [3.863, 0.698, 19.71], [3.992, 6.58, 12.915], [9.054, 5.119, 21.562], [7.73, 9.353, 18.375], [2.053, 10.368, 21.564], [5.553, 5.119, 21.563], [5.553, 2.394, 21.759], [5.203, 8.487, 18.978], [5.553, 3.866, 23.146], [7.302, 6.53, 22.046], [5.217, 3.684, 17.986], [0.444, 3.621, 16.738], [0.424, 6.539, 19.96], [2.053, 2.393, 21.756], [0.339, 1.096, 19.906], [3.803, 2.718, 23.572], [3.802, 1.279, 22.047], [5.467, 6.585, 18.847], [7.303, 7.967, 23.573], [2.052, 5.119, 21.563], [2.053, 9.115, 23.147], [7.356, 0.984, 19.943], [3.739, 6.181, 19.893], [0.302, 6.529, 22.045], [5.554, 9.115, 23.148], [0.301, 1.279, 22.046], [2.052, 7.645, 21.755], [3.802, 10.409, 23.523], [2.0, 1.036, 17.885], [2.472, 5.997, 15.146], [1.898, 10.189, 19.351], [3.962, 8.832, 15.364], [7.302, 1.279, 22.048], [3.802, 6.53, 22.045], [2.815, 7.615, 16.402], [6.752, 1.542, 13.871], [2.376, 5.291, 12.927], [5.975, 6.216, 14.669], [9.982, 1.988, 14.51], [8.52, 8.132, 15.638], [5.679, 1.101, 17.81], [7.402, 5.786, 15.68], [0.631, 7.724, 16.035], [7.412, 9.089, 11.816], [9.099, 5.537, 15.439], [8.168, 3.914, 18.402], [9.368, 6.939, 18.078], [7.528, 1.566, 15.534], [9.244, 1.102, 15.797], [4.196, 6.418, 17.218], [0.529, 7.583, 18.408], [8.087, 7.931, 17.342], [6.086, 8.077, 12.863], [4.905, 1.245, 14.219], [4.54, 4.778, 15.82]]}, "structure_after_r2SCAN": {"cell_angstrom": [10.5, 10.5, 29.0], "elements": "O Si Si O O O Si O O O O Si O Si Si O Si Si O O O Si Si O O O O O O O O O Si O O O Si Si O O O Si O O O O Si O Si O Si O O O O Si O O Si Si O O Si Si O O Si O Si O O O Hf O O Hf O O Hf O O O Hf Hf Hf O O Hf O O Hf O O Hf O O O Hf O O O O O O Hf Hf O O O O O O O O O O O Hf Hf O O O O O O Hf Hf O O Hf O O Hf Hf Hf O O O O Hf O Hf Hf Hf Al Eu O O O O Al O Al O O O O Al O Al Al O O Eu", "tags": "11011110011110101111101110110111100101000000001100000110011111001001000012212211222112212211122211111112211121121222122111212212221122222111122111111111111111111111", "positions_angstrom": [[1.699, 2.591, 9.589], [1.903, 8.268, 9.602], [0.545, 3.571, 9.026], [0.407, 4.158, 19.24], [0.159, 4.54, 10.217], [0.969, 2.756, 12.078], [5.76, 6.658, 12.93], [4.433, 6.752, 5.439], [5.133, 9.379, 5.935], [8.918, 9.989, 10.996], [4.829, 5.474, 9.674], [9.695, 5.554, 10.991], [0.295, 8.559, 13.503], [8.955, 9.348, 7.076], [3.743, 2.329, 14.266], [5.259, 4.156, 5.495], [10.306, 8.009, 12.041], [10.263, 8.818, 15.041], [3.174, 9.203, 9.918], [2.231, 1.793, 14.099], [8.773, 4.667, 11.946], [8.358, 6.497, 8.329], [3.479, 10.375, 10.967], [6.377, 5.539, 11.988], [3.929, 2.7, 15.85], [4.256, 7.725, 7.876], [8.955, 6.45, 9.846], [0.277, 6.372, 11.951], [6.817, 6.023, 8.253], [6.934, 2.961, 12.668], [8.716, 7.852, 12.12], [7.0, 10.483, 13.079], [6.024, 0.219, 9.621], [9.848, 2.943, 8.052], [9.446, 10.3, 8.29], [3.758, 9.742, 12.421], [4.066, 5.213, 5.873], [1.049, 1.758, 10.813], [5.896, 3.523, 7.905], [5.955, 1.586, 5.98], [10.474, 4.151, 5.762], [6.244, 3.152, 6.359], [1.408, 8.662, 8.113], [2.59, 8.597, 5.872], [10.284, 9.016, 6.15], [8.441, 7.936, 7.649], [7.238, 4.205, 11.723], [10.061, 1.529, 10.247], [6.064, 0.06, 6.593], [7.864, 3.404, 6.173], [1.165, 8.214, 6.58], [2.559, 4.74, 5.425], [1.379, 4.453, 7.929], [7.432, 1.093, 9.536], [2.051, 0.597, 11.186], [1.242, 4.994, 6.377], [0.971, 6.608, 6.408], [2.54, 6.72, 9.582], [0.909, 2.709, 13.694], [8.939, 0.447, 9.729], [6.409, 9.344, 10.356], [7.0, 4.005, 10.125], [9.262, 3.897, 6.837], [3.867, 6.323, 8.666], [4.716, 0.815, 10.474], [5.434, 0.229, 8.093], [4.122, 8.143, 6.278], [0.772, 8.467, 10.765], [6.134, 4.733, 8.967], [9.126, 5.378, 7.479], [7.634, 10.082, 6.436], [3.843, 5.244, 7.472], [7.175, 2.886, 17.103], [5.796, 7.728, 21.418], [5.795, 10.452, 21.225], [0.693, 5.485, 15.589], [9.296, 7.728, 21.417], [7.548, 5.242, 23.179], [2.236, 5.314, 19.154], [2.745, 3.511, 18.496], [9.298, 10.451, 21.225], [0.545, 2.801, 23.229], [9.296, 3.949, 22.806], [9.257, 5.469, 19.108], [6.029, 10.384, 19.05], [4.045, 5.242, 23.18], [9.294, 2.477, 21.417], [5.152, 9.666, 13.682], [4.045, 8.05, 23.232], [7.545, 2.8, 23.235], [9.292, 0.18, 19.004], [1.682, 6.174, 17.401], [1.149, 4.299, 13.985], [9.297, 9.198, 22.808], [0.546, 8.05, 23.231], [0.547, 10.493, 23.182], [0.264, 9.317, 18.763], [4.106, 2.212, 17.782], [7.089, 6.734, 16.942], [10.382, 10.344, 15.466], [7.505, 6.426, 19.599], [2.479, 8.616, 17.994], [9.507, 1.535, 17.406], [0.545, 5.243, 23.18], [2.296, 3.948, 22.806], [0.804, 2.655, 18.016], [6.93, 4.195, 15.679], [3.926, 3.766, 13.532], [7.546, 10.491, 23.182], [4.092, 0.796, 19.428], [4.173, 6.637, 12.819], [9.298, 5.202, 21.222], [7.934, 9.447, 18.155], [2.297, 10.451, 21.225], [5.796, 5.202, 21.224], [5.796, 2.477, 21.419], [5.454, 8.568, 18.682], [5.796, 3.949, 22.806], [7.545, 6.613, 21.706], [5.437, 3.756, 17.764], [0.645, 3.748, 16.468], [0.669, 6.655, 19.638], [2.296, 2.477, 21.417], [0.571, 1.195, 19.595], [4.046, 2.801, 23.232], [4.046, 1.362, 21.708], [5.699, 6.666, 18.571], [7.546, 8.05, 23.234], [2.295, 5.202, 21.223], [2.296, 9.198, 22.807], [7.581, 1.106, 19.621], [3.972, 6.276, 19.593], [0.545, 6.612, 21.705], [5.797, 9.199, 22.808], [0.544, 1.362, 21.707], [2.296, 7.729, 21.415], [4.046, 10.492, 23.183], [2.242, 1.136, 17.598], [2.597, 6.183, 14.897], [2.125, 10.284, 19.041], [4.244, 8.947, 15.274], [7.545, 1.363, 21.708], [4.045, 6.613, 21.706], [3.041, 7.711, 16.193], [6.869, 1.614, 13.73], [2.528, 5.355, 12.546], [6.243, 6.279, 14.443], [10.052, 2.205, 14.303], [8.752, 8.39, 15.476], [5.874, 1.175, 17.522], [7.633, 5.824, 15.451], [0.833, 7.947, 15.98], [7.538, 9.174, 11.759], [9.328, 5.726, 15.181], [8.377, 4.023, 18.144], [9.576, 7.022, 17.804], [7.664, 1.621, 15.365], [9.403, 1.243, 15.572], [4.409, 6.505, 16.971], [0.74, 7.707, 18.041], [8.282, 8.026, 17.119], [6.214, 8.2, 12.73], [5.012, 1.303, 13.996], [4.722, 4.878, 15.509]]}, "run_times": ["melt and quench of 2 cells with the learned potential PET-MAD, 64 runs (164 atoms): 3,118 to 6,490 s each on 4 vCPUs (AMD EPYC).", "r²SCAN relaxation in VASP, 128 runs (164 atoms): 824 to 10,440 s each on 16 vCPUs (AMD EPYC, Intel Xeon).", "HSE06 single point in VASP, 4 runs (164 atoms): 1,146 to 2,116 s each on 16 vCPUs (AMD EPYC)."]}